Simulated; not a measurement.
{"formula": "Ti6NbZn5", "space_group": "Cmmm", "property": "electric field gradients and quadrupole couplings", "method": {"name": "r²SCAN", "program": "dft", "known_error": "In our tests on 74 crystals, none a known magnet or with a U, 83 quadrupole couplings lay typically 10% from the measured ones, but small ones can be far off, and in four salts with nearly degenerate d orbitals Fe's Mössbauer splittings were mostly 1.6 to 3 times too large."}, "notes": ["The gradients are for atoms at rest. Vzz is the tensor's principal value of largest size. A coupling is the size of eQVzz/h, for the isotope's tabulated quadrupole moment Q (Stone, IAEA, INDC(NDS)-0833, 2021). A site's number counts its element's sites in the structure's order.", "The gradients are those of the magnetic state, whose order, uneven filling of the orbitals or slight distortion can give a site a gradient or an asymmetry that the structure's symmetry forbids. Where it makes a site's atoms differ, the largest is given. An NQR line leaves out the hyperfine field of that order, which would split it."], "caution": "Some of these results are doubtful; see the notes after them.", "values": {"sites": {"Ti1": {"Vzz_1e21_V_per_m2": 1.76, "asymmetry": 0.54, "isotope": "49Ti", "quadrupole_coupling_size_MHz": 10.5, "highest_NQR_line_MHz": 2.19}, "Ti2": {"Vzz_1e21_V_per_m2": -1.38, "asymmetry": 0.14, "isotope": "49Ti", "quadrupole_coupling_size_MHz": 8.27, "highest_NQR_line_MHz": 1.77}, "Nb": {"Vzz_1e21_V_per_m2": 0.84, "asymmetry": 0.99, "isotope": "93Nb", "quadrupole_coupling_size_MHz": 6.53, "highest_NQR_line_MHz": 0.998}, "Zn1": {"Vzz_1e21_V_per_m2": -3.82, "asymmetry": 0.28, "isotope": "67Zn", "quadrupole_coupling_size_MHz": 11.3, "highest_NQR_line_MHz": 3.33}, "Zn2": {"Vzz_1e21_V_per_m2": 1.48, "asymmetry": 0.22, "isotope": "67Zn", "quadrupole_coupling_size_MHz": 4.36, "highest_NQR_line_MHz": 1.29}, "Zn3": {"Vzz_1e21_V_per_m2": -0.31, "asymmetry": 0.34, "isotope": "67Zn", "quadrupole_coupling_size_MHz": 0.907, "highest_NQR_line_MHz": 0.266}}}, "structure": {"cell": {"a": 4.478, "b": 13.419, "c": 6.272}, "sites": [["Ti", "4k", 0, 0, 0.2522], ["Ti", "8n", 0, 0.3329, 0.2478], ["Nb", "2b", 0.5, 0, 0], ["Zn", "2c", 0.5, 0, 0.5], ["Zn", "4i", 0, 0.1616, 0], ["Zn", "4j", 0, 0.1675, 0.5]], "relaxed_in": "r²SCAN", "starting_structure": "a calculated one from the Alexandria database"}, "ground_state": {"method": "r²SCAN", "program": "dft", "energy_above_hull_meV_per_atom": 34, "magnetic_order": "antiferromagnetic", "kind_of_order_is_decided_in_this_method": false}, "notes_on_the_results": {"notes": ["By Löwdin's projections, Nb's d orbitals hold 4.90 electrons, and dxy + dx²−y² − (dxz + dyz)/2 − dz² is +0.03, with z along the axis of Vzz. These counts move charge from anions to cations, so they compare only between sites with like neighbours, and to about 0.03 electron. A positive imbalance makes Vzz more positive, but uneven p orbitals, which aren't counted, often outweigh it.", "At Ti1, Ti2, Zn1, Zn2 and Zn3, a coarser mesh of k-points may change the gradient by up to a quarter, or by 0.04 × 10²¹ V/m² where it is small.", "Where the asymmetry is near 1, Vzz's sign and axis say little.", "The remaining notes are on the crystal's structure and ground state.", "The magnetic order is undecided, since the lowest states are too close to rank with confidence. DFT often gives a metal weak moments that the real one lacks, so this one's may not be real."]}, "run_times": {"this_property": ["r²SCAN single point with electric field gradients, 2 runs (24 atoms, spin-polarised): 67 s (288 k-points) and 1.9 min (576 k-points) on 16 vCPUs (AMD EPYC).", "r²SCAN single point (24 atoms, 288 k-points, spin-polarised): 89 s on 16 vCPUs (AMD EPYC).", "Together these used 72 vCPU-minutes."]}}